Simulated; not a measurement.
{"formula": "La2Hf2O5S2", "space_group": "I4/mmm", "property": "effective masses", "method": {"name": "r²SCAN without spin–orbit coupling or phonons, as the bare bands' conductivity masses, averaged over each edge's carriers at 300 K", "program": "The DFT code and BoltzTraP2 26.3.1", "known_error": "In our tests against HSE06 with spin–orbit coupling, r²SCAN's mean masses were 8% off for the electrons of 12 semiconductors and 13% off for the holes of nine, which were mostly too light."}, "notes": ["A carrier's mass is the harmonic mean over directions.", "The distance to the next band is the least at one k-point, among the states within 0.1 eV of the edge.", "Spin–orbit coupling splits a degenerate valence top, and can make the holes' density-of-states mass lighter.", "Values are capped at 50 mₑ. A heavier mass is only rough, and the interpolation's noise can make it far too light.", "Coordinates of k are in the reciprocal axes of the conventional cell.", "The remaining notes are on the crystal's structure and ground state.", "The gap in r²SCAN is typically 20 to 30% too narrow, by our tests."], "structure": {"cell": {"a": 4.028, "c": 24.096}, "sites": [["La", "4e", 0, 0, 0.33], ["Hf", "4e", 0, 0, 0.0803], ["O", "2a", 0, 0, 0], ["O", "8g", 0, 0.5, 0.1019], ["S", "4e", 0, 0, 0.204]], "relaxed_in": "r²SCAN", "starting_structure": "a calculated one, made by putting other elements into a structure from the Materials Project or the Crystallography Open Database and relaxing it with the learned potential PET-OMat"}, "values": {"electron_mass_mₑ": 0.71, "electron_masses_by_direction_mₑ": {"in the ab plane": 0.47, "along c": "over 50"}, "electron_density_of_states_mass_mₑ": 1.2, "effective_density_of_conduction_states_at_300_K_per_cm3": 3.5e+19, "conduction_bottom_at": "zone-boundary point k = (0, 0, 1)", "distance_to_the_next_conduction_band_eV": 0.67, "hole_mass_mₑ": 0.79, "hole_masses_by_direction_mₑ": {"in the ab plane": 0.53, "along c": "over 50"}, "hole_density_of_states_mass_mₑ": 2.8, "effective_density_of_valence_states_at_300_K_per_cm3": 1.2e+20, "valence_top_at": "Γ", "distance_to_the_next_valence_band_eV": 0.0}, "ground_state": {"method": "r²SCAN", "program": "dft", "energy_above_hull_meV_per_atom": 0, "magnetic_order": "none"}, "notes_on_the_results": {"notes": ["Electrons, whose edge lies at the zone-boundary point k = (0, 0, 1): 0.47 mₑ in the ab plane and 130 along c, with a harmonic mean of 0.71. Their density-of-states mass, with all bands and valleys, is 1.24 mₑ. At the edge's own wavevector, the next band lies 0.72 eV higher. Among the states within 0.1 eV of the edge, that vertical distance falls to about 0.67 eV.", "The valence band comes within 0.02 eV of its top at the zone-boundary point k = (0, 0, 1) too.", "Holes, whose edge lies at Γ: 0.53 mₑ in the ab plane and 74 along c, with a harmonic mean of 0.79. Their band comes within 0.02 eV of that edge at the zone-boundary point k = (0, 0, 1), where the gap counts as direct. Their density-of-states mass, with all bands and valleys, is 2.85 mₑ. Two bands meet at the edge."]}, "run_times": {"this_property": ["r²SCAN single point with band energies, 2 runs (11 atoms, 49 k-points): 6 s (bands at 1 k-point) and 9 s (bands at 35 k-points) on 4 vCPUs (AMD EPYC).", "r²SCAN single point with band energies, 5 runs (11 atoms, 49 k-points): from 8 s (bands at 114 k-points) to 16 s (bands at 320 k-points) on 16 vCPUs (AMD EPYC), summing to 54 s.", "BoltzTraP2, band interpolation and Boltzmann transport (11 atoms, 4 bands, 548 irreducible k-points): 12 s on 4 vCPUs (AMD EPYC).", "Together these used 16 vCPU-minutes."]}}